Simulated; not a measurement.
{"formula": "Sc5TeSe4", "space_group": "Immm", "property": "Raman spectrum", "method": {"name": "harmonic modes at Γ, from force constants by perturbation theory in r²SCAN", "program": "The DFT code, with our own scripts for the modes and their symmetries", "known_error": "In our tests on 8 metals, half of 23 measured Raman lines were met within 2.1%, but three were 13 to 15% off."}, "notes": ["Only a few kinds of bond are examined in naming a mode's motion, so it may also stretch others.", "The lines' areas aren't calculated.", "The k-points can move a metal's low modes far: in our tests a denser mesh raised one by half in one metal, and made a large imaginary one real in another.", "Wavevectors q are in the reciprocal axes of the conventional cell.", "The values leave out spin–orbit coupling."], "caution": "Some of these results are doubtful; see the notes after them.", "structure": {"cell": {"a": 3.916, "b": 5.567, "c": 19.623}, "sites": [["Sc", "2a", 0, 0, 0], ["Sc", "4i", 0, 0, 0.199], ["Sc", "4i", 0, 0, 0.3886], ["Te", "2d", 0.5, 0, 0.5], ["Se", "4j", 0.5, 0, 0.1003], ["Se", "4j", 0.5, 0, 0.2955]], "relaxed_in": "r²SCAN", "starting_structure": "a calculated one from the Alexandria database"}, "values": {"lines_allowed_by_symmetry": 12, "strongest_line_cm-1": null, "strongest_line_percent_of_area": null, "strongest_line_efficiency_1e-9_per_cm_per_sr": null, "total_efficiency_1e-9_per_cm_per_sr": null, "lines": [{"frequency_cm-1": 63, "symmetry": "B3g", "kinetic_energy_and_motion": "Sc 53%, Se 47%"}, {"frequency_cm-1": 71, "symmetry": "B3g", "kinetic_energy_and_motion": "Se 55%, Sc 45%"}, {"frequency_cm-1": 95, "symmetry": "B2g", "kinetic_energy_and_motion": "Se 56%, Sc 44%"}, {"frequency_cm-1": 106, "symmetry": "Ag", "kinetic_energy_and_motion": "Se 53%, Sc 47%"}, {"frequency_cm-1": 129, "symmetry": "B2g", "kinetic_energy_and_motion": "Se 60%, Sc 40%"}, {"frequency_cm-1": 148, "symmetry": "Ag", "kinetic_energy_and_motion": "Sc 52%, Se 48%"}, {"frequency_cm-1": 186, "symmetry": "B2g", "kinetic_energy_and_motion": "Sc 60%, Se 40%; stretches Sc–Se"}, {"frequency_cm-1": 188, "symmetry": "Ag", "kinetic_energy_and_motion": "Se 54%, Sc 46%; stretches Sc–Se"}, {"frequency_cm-1": 200, "symmetry": "B3g", "kinetic_energy_and_motion": "Se 54%, Sc 46%; stretches Sc–Se"}, {"frequency_cm-1": 204, "symmetry": "B3g", "kinetic_energy_and_motion": "Sc 56%, Se 44%; stretches Sc–Se"}, {"frequency_cm-1": 227, "symmetry": "Ag", "kinetic_energy_and_motion": "Sc 55%, Se 45%; stretches Sc–Se"}, {"frequency_cm-1": 239, "symmetry": "B2g", "kinetic_energy_and_motion": "Sc 56%, Se 44%; stretches Sc–Se"}], "optical_modes_by_where_symmetry_allows_them": {"Raman": "4Ag + 4B2g + 4B3g", "infrared": "5B1u + 5B2u + 5B3u"}}, "ground_state": {"method": "r²SCAN", "program": "dft", "energy_above_hull_meV_per_atom": 74, "magnetic_order": "none"}, "notes_on_the_results": {"notes": ["In r²SCAN the crystal has no gap, so any laser would be in resonance.", "Its harmonic spectrum, by frozen waves, has a mode of 38i cm⁻¹ at the zone-boundary point q = (0, 0, 1), so the crystal may distort at 0 K, and all of this is for the undistorted structure."]}, "run_times": {"this_property": ["r²SCAN DFPT Γ-point phonons with their ground state (10 atoms, 400 k-points): 17 min on 16 vCPUs (AMD EPYC)."]}}